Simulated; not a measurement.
{"formula": "CaY2Sc", "space_group": "P4/mmm", "property": "orbital make-up of the electronic states", "method": {"name": "r²SCAN, with Löwdin's projections of the states", "program": "our DFT code", "known_error": "In our tests on 61 crystals, our DFT code and VASP agreed within 0.05 eV on a centre and 1 point on a share nine times in ten, but another choice of orbitals often changes a share by 10 to 60% of itself, and typically moves a centre by 0.1 eV, or by 0.3 for an early metal's d and 0.7 for a metal's p."}, "notes": ["Our DFT code projects the states on free atoms' orbitals, made orthogonal by Löwdin's method, and our own script averages over energy, so counts and shares are approximate.", "A shell's centre is the mean energy of the middle 80% of its filled states, over all its element's atoms, and its marks are the means around their 10% and 90% points. Its count includes its share of the bonds, so a formally empty shell has one too.", "Energies are from the Fermi level, and states are counted down to −17 eV. A shell may have gaps between its marks, so its centre is a mean and needn't be a level. Weight in a distant band can pull a mark far out, and the centre too.", "Densities of states are of both spins, and are converged to about 5%, except beside narrow peaks and in dips. Those at the Fermi level are averaged over about 0.1 eV, so beside a steep edge they take in its tail.", "The rest of the states lies in shells that aren't named, such as most elements' outer s, or in no orbital, as between the atoms. Most metals' empty p shells aren't projected on, so their neighbours' counts and shares take in part of that weight.", "The empty d shell of Ca is projected on for the shares, and not for the counts.", "The d shells of Ca, Y and Sc are wide enough to take in part of the neighbours' states, so their weight in the filled states and at the Fermi level can be too high."], "caution": "The crystal's structure or ground state is in some doubt; see the notes after the results.", "structure": {"cell": {"a": 3.712, "c": 9.77}, "sites": [["Ca", "1a", 0, 0, 0], ["Y", "2h", 0.5, 0.5, 0.2907], ["Sc", "1b", 0, 0, 0.5]], "relaxed_in": "r²SCAN", "starting_structure": "a calculated one from the Alexandria database"}, "values": {"filled_shells": {"Y 4d": {"electrons_per_atom": 2.2, "centre_eV": -1.05, "lower_mark_eV": -2.1, "upper_mark_eV": -0.4}, "Sc 3d": {"electrons_per_atom": 1.8, "centre_eV": -0.97, "lower_mark_eV": -1.9, "upper_mark_eV": -0.3}}, "states_at_the_fermi_level_per_eV_per_atom": 0.46, "mean_states_per_eV_per_atom_in_ranges_from_the_fermi_level": {"−1.5 to 0 eV": 1.09, "−0.3 to 0 eV": 0.66, "0 to 0.3 eV": 0.74, "0 to 1.5 eV": 1.86}, "shares_at_the_fermi_level_percent": {"Y 4d": 41, "Ca 3d": 19, "Sc 3d": 19, "the rest": 21}, "states_at_the_fermi_level_per_eV_per_atom_of_its_element": {"Ca 3d": 0.35, "Y 4d": 0.37, "Sc 3d": 0.34}}, "ground_state": {"method": "r²SCAN", "program": "our DFT code", "energy_above_hull_meV_per_atom": 75, "magnetic_order": "antiferromagnetic"}, "notes_on_the_results": {"notes": ["Within 1.5 eV of the Fermi level the density of states, per eV and atom and averaged over about 0.1 eV, is highest (2.71) at +0.55 eV. It stays above half of that from +0.28 to +1.48 eV. Within 1.5 eV of the Fermi level it is lowest (0.43) at +0.05 eV.", "The remaining notes are on the crystal's structure and ground state.", "DFT often gives a metal weak moments that the real one lacks, so this one's may not be real."]}, "run_times": {"this_property": ["Our DFT code, r²SCAN single point with density of states, 2 runs (4 atoms, 400 k-points, 2,268-point k-mesh for the density of states, spin-polarised): 34 to 43 s each on 16 vCPUs (AMD EPYC).", "Of these, the runs added for the analysis of the shells (methods run: r²SCAN) used 9.1 vCPU-minutes.", "Of these, the runs added for the analysis of the Fermi level (methods run: r²SCAN) used 11 vCPU-minutes.", "A calculation may also rest on runs that weren't added for it."]}}